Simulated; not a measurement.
{"material": "amorphous SiO₂/largely crystalline HfO₂ with an oxide layer of 75% La and 25% Nb", "family": "dipole layers between amorphous silica and largely crystalline hafnia", "design": {"dopant": "Nb", "codopant": "La", "share": 75}, "added_cations_1e14_per_cm2": {"La": 5.44, "Nb": 1.81}, "method": "Learned potentials made this structure. NEP89 quenched the two films, and PET-MAD relaxed them, and then, with every mass set to 25 u, melted the middle of the stack at 5000 K, held it at 3200 K for 4.5 ps, cooled it to 1400 K in 9 ps and then to 100 K, and relaxed it. r²SCAN at 500 eV (PAW, Γ point, dipole correction) then relaxed it for up to 12 steps, towards 0.12 eV/Å. Atoms tagged 0 stayed where the potentials put them, and those tagged 2 moved as one body. The undoped stacks' and crystalline oxides' values were calculated beforehand in the DFT code, with the same PAW files. A threshold shift is the vacuum step of a blank, which is the same stack with a layer of HfO₂, less this stack's.", "check_against_measurements": "This method missed its check: for six elements, differences between mean shifts were 0.32 V off, where 0.25 was allowed and predicting no change gives 0.44. That supports a large change's direction, and not its size. The other quantities are unchecked. No measured shift was compared for Nb.", "limits": "There is no silicon channel, gate metal or fixed charge, and the layer was put at the interface by hand. The potentials have no explicit long-range electrostatics. PET-MAD's energies favour large dipoles more than r²SCAN's do, so it probably exaggerates differences between layers. The slab's free faces can set its gap. The melt's height is fixed by an assumed volume for each oxide, which the added thickness mostly repeats.", "note": "This is one small glass. Its step scatters from glass to glass by 0.6 to 1.2 V, depending on the layer, so only the mean of many is a prediction. A state's shares are as the DFT code divides it among the atoms, and another division would give other shares.", "zero_of_the_shifts": "The blank only adds HfO₂ to HfO₂, which should shift nothing, yet its vacuum step lies 0.26 ± 0.05 V from that of the stack with no layer, for an unknown cause. So the zero of these shifts is unsure by about that much, and those from the blank were mostly more negative than the measured ones.", "threshold_shift_of_all_cells_V": {"mean": -0.548, "standard_error": 0.065, "cells": 128, "mean_from_the_stack_with_no_layer": -0.283}, "r2SCAN": {"vacuum_step_hafnia_less_silica_eV": 0.043, "slab_gap_eV": 3.485, "highest_filled_state_shares": {"Si": 0.0, "O": 0.95, "Hf": 0.05, "La": 0.0, "Nb": 0.0}, "lowest_empty_state_shares": {"Si": 0.07, "O": 0.36, "Hf": 0.01, "La": 0.56, "Nb": 0.0}, "threshold_shift_V": -1.31, "largest_force_left_eV_per_angstrom": 0.105, "dopants": {"La": {"effective_coordination_number": 4.55, "oxygen_bond_angstrom": 2.38, "share_of_its_oxygens_on_Si": 0.52, "share_of_its_oxygens_on_Hf": 0.52}, "Nb": {"effective_coordination_number": 3.98, "oxygen_bond_angstrom": 1.863, "share_of_its_oxygens_on_Si": 0.38, "share_of_its_oxygens_on_Hf": 0.25}}, "Si_O_Si_bridges": 37, "oxygens_on_one_Si": 22, "O_O_bonds": 0}, "structure_from_the_learned_potentials": {"cell_angstrom": [10.5, 10.5, 30.0], "elements": "Si O Si O O O O O O Si O O Si O O O Si O O O Si O O O Si O O O O O Si O Si Si Si Si Si Si O O O O O Si Si O O O Si O O Si O Si Si O O Si O Si O O O O Si O O O O O Si O O O O Hf O O O O Hf O O Hf O Hf Hf O O O O O Hf O Hf O Hf O Hf Hf Hf O Hf O Hf O Hf O Hf O O Hf O O Hf O Hf O O O O O O Hf Hf Hf Hf O O O O Hf O O O O O O O O O Hf O O La O La La O O O La O O O O Nb O O O O O Nb O La La", "tags": "1101011001111011100000001111101011110001110010010010100110011011100100011222211212221212111121121112121222112221121122111211122112222222111122121111111111111111111111", "positions_angstrom": [[8.139, 5.449, 18.417], [1.132, 7.698, 18.496], [9.562, 9.841, 6.68], [8.192, 5.062, 16.868], [8.583, 8.67, 6.072], [9.909, 5.227, 10.809], [9.906, 2.879, 11.939], [3.155, 3.699, 8.235], [9.185, 4.072, 5.975], [3.652, 7.032, 16.203], [1.532, 4.455, 12.176], [10.038, 8.618, 10.75], [8.901, 9.284, 11.815], [2.905, 9.26, 7.968], [2.068, 10.116, 10.443], [5.713, 3.37, 10.046], [3.065, 9.081, 9.592], [1.441, 1.63, 7.671], [7.373, 2.01, 6.155], [2.531, 6.176, 7.685], [7.741, 3.559, 6.606], [5.068, 5.57, 7.965], [2.299, 7.861, 5.744], [6.284, 1.317, 8.426], [1.19, 8.782, 11.067], [1.161, 3.141, 9.953], [9.244, 0.35, 11.835], [7.898, 10.3, 16.822], [7.554, 10.421, 14.035], [8.574, 0.166, 7.697], [6.499, 0.959, 13.446], [7.752, 3.458, 8.262], [5.751, 9.172, 11.497], [6.88, 2.55, 9.308], [5.256, 4.751, 10.828], [8.367, 1.293, 17.285], [7.122, 0.737, 7.17], [2.515, 6.272, 6.067], [0.587, 4.054, 7.69], [5.357, 8.056, 12.622], [6.638, 5.219, 18.951], [3.885, 5.357, 10.111], [2.121, 0.061, 5.767], [1.067, 1.28, 6.102], [5.509, 8.035, 14.293], [4.037, 5.784, 5.59], [10.129, 0.573, 5.767], [2.133, 7.793, 10.108], [3.575, 5.255, 8.519], [0.416, 9.106, 7.192], [6.529, 5.732, 10.873], [7.108, 8.424, 6.771], [8.264, 4.123, 14.608], [5.492, 5.781, 6.404], [1.964, 9.177, 6.642], [7.415, 2.097, 12.696], [5.607, 0.146, 12.224], [1.657, 3.068, 8.407], [7.347, 8.009, 8.33], [0.359, 3.958, 11.136], [9.107, 8.499, 13.185], [6.373, 9.893, 6.612], [2.196, 7.352, 15.542], [4.797, 9.42, 14.734], [8.676, 1.862, 11.716], [0.985, 2.749, 5.393], [1.237, 5.369, 5.519], [8.052, 2.007, 10.246], [6.233, 7.219, 6.138], [6.572, 4.59, 6.078], [0.334, 4.105, 6.09], [7.381, 8.927, 11.132], [7.615, 7.009, 21.04], [2.278, 8.174, 22.787], [0.515, 3.24, 24.602], [4.027, 7.06, 23.074], [5.772, 5.654, 22.588], [7.603, 2.274, 20.899], [3.987, 7.124, 21.074], [7.531, 0.434, 24.539], [5.742, 9.646, 20.436], [4.023, 3.244, 24.6], [0.521, 0.432, 24.545], [4.02, 1.809, 23.075], [4.675, 6.77, 14.92], [0.527, 7.057, 23.08], [9.446, 2.632, 20.276], [7.519, 3.243, 24.598], [5.762, 8.014, 19.435], [0.53, 4.125, 20.643], [0.751, 9.445, 20.465], [0.449, 5.404, 17.281], [9.269, 4.393, 24.175], [9.501, 1.852, 16.18], [5.728, 6.295, 20.442], [2.265, 0.397, 22.59], [0.577, 7.477, 16.598], [3.592, 5.59, 17.001], [0.926, 0.821, 16.693], [2.269, 4.392, 24.175], [2.1, 0.508, 20.316], [5.771, 2.925, 22.78], [2.205, 7.905, 20.258], [4.019, 5.684, 24.541], [0.517, 1.807, 23.073], [4.033, 8.492, 24.602], [9.143, 8.315, 20.488], [0.345, 7.034, 20.963], [5.772, 4.394, 24.169], [7.526, 8.493, 24.6], [5.777, 8.177, 22.778], [8.536, 9.134, 15.229], [0.559, 1.66, 20.978], [9.27, 5.653, 22.594], [0.348, 5.658, 19.333], [3.585, 2.033, 20.857], [9.28, 9.645, 24.171], [9.28, 8.175, 22.786], [9.417, 7.288, 15.531], [9.1, 4.317, 19.135], [7.12, 2.333, 17.332], [0.532, 8.49, 24.607], [4.566, 4.549, 20.443], [2.626, 4.067, 20.765], [9.86, 4.022, 16.014], [7.522, 1.809, 23.069], [5.78, 9.642, 24.17], [9.307, 1.412, 18.648], [3.502, 9.546, 20.356], [5.774, 0.4, 22.588], [7.518, 5.686, 24.547], [7.527, 7.06, 23.074], [4.023, 0.434, 24.543], [2.268, 2.921, 22.79], [9.275, 0.4, 22.584], [2.263, 5.649, 22.592], [4.074, 8.258, 17.139], [0.001, 9.541, 16.204], [2.289, 5.853, 19.774], [5.503, 0.466, 19.042], [0.521, 5.682, 24.552], [2.278, 9.643, 24.175], [7.779, 9.667, 20.481], [9.269, 2.927, 22.782], [4.513, 10.457, 16.928], [0.246, 4.956, 14.604], [6.256, 3.725, 15.58], [3.015, 10.273, 13.431], [2.457, 0.425, 15.547], [2.41, 3.517, 18.793], [3.34, 3.983, 14.866], [8.25, 6.623, 9.748], [7.004, 7.839, 14.821], [2.858, 2.001, 12.794], [1.456, 8.783, 12.626], [4.613, 9.102, 10.262], [3.05, 3.746, 13.088], [5.556, 1.71, 14.498], [8.995, 6.834, 18.851], [4.379, 2.776, 17.127], [4.709, 4.32, 12.31], [2.055, 0.6, 18.287], [2.855, 3.811, 17.027], [1.262, 2.898, 16.384], [9.169, 5.972, 13.545], [5.72, 2.748, 19.512]]}, "structure_after_r2SCAN": {"cell_angstrom": [10.5, 10.5, 30.0], "elements": "Si O Si O O O O O O Si O O Si O O O Si O O O Si O O O Si O O O O O Si O Si Si Si Si Si Si O O O O O Si Si O O O Si O O Si O Si Si O O Si O Si O O O O Si O O O O O Si O O O O Hf O O O O Hf O O Hf O Hf Hf O O O O O Hf O Hf O Hf O Hf Hf Hf O Hf O Hf O Hf O Hf O O Hf O O Hf O Hf O O O O O O Hf Hf Hf Hf O O O O Hf O O O O O O O O O Hf O O La O La La O O O La O O O O Nb O O O O O Nb O La La", "tags": "1101011001111011100000001111101011110001110010010010100110011011100100011222211212221212111121121112121222112221121122111211122112222222111122121111111111111111111111", "positions_angstrom": [[7.341, 4.967, 18.298], [0.383, 7.149, 18.334], [9.562, 9.841, 6.68], [7.507, 4.55, 16.764], [8.583, 8.67, 6.072], [9.657, 4.963, 10.735], [9.852, 2.602, 11.918], [3.155, 3.699, 8.235], [9.185, 4.072, 5.975], [2.982, 6.471, 15.949], [1.334, 4.377, 12.145], [9.824, 8.406, 10.722], [8.66, 9.046, 11.811], [2.905, 9.26, 7.968], [1.865, 9.988, 10.4], [5.737, 3.366, 10.057], [2.895, 8.976, 9.571], [1.441, 1.63, 7.671], [7.373, 2.01, 6.155], [2.531, 6.176, 7.685], [7.741, 3.559, 6.606], [5.068, 5.57, 7.965], [2.299, 7.861, 5.744], [6.284, 1.317, 8.426], [0.982, 8.64, 11.013], [1.097, 3.09, 9.928], [9.085, 0.096, 11.812], [7.298, 9.827, 16.732], [7.167, 10.137, 13.924], [8.574, 0.166, 7.697], [6.235, 0.764, 13.287], [7.752, 3.458, 8.262], [5.506, 8.974, 11.422], [6.89, 2.533, 9.312], [5.233, 4.708, 10.88], [7.686, 0.854, 17.152], [7.122, 0.737, 7.17], [2.515, 6.272, 6.067], [0.587, 4.054, 7.69], [4.916, 7.879, 12.475], [5.793, 4.727, 18.686], [3.902, 5.35, 10.108], [2.121, 0.061, 5.767], [1.067, 1.28, 6.102], [4.933, 7.732, 14.142], [4.037, 5.784, 5.59], [10.129, 0.573, 5.767], [1.932, 7.681, 10.022], [3.575, 5.255, 8.519], [0.416, 9.106, 7.192], [6.521, 5.67, 11.011], [7.108, 8.424, 6.771], [7.477, 3.753, 14.484], [5.492, 5.781, 6.404], [1.964, 9.177, 6.642], [7.258, 1.824, 12.563], [5.348, -0.035, 12.074], [1.657, 3.068, 8.407], [7.347, 8.009, 8.33], [0.193, 3.788, 11.131], [8.782, 8.19, 13.142], [6.373, 9.893, 6.612], [1.491, 6.594, 15.334], [4.286, 9.113, 14.672], [8.582, 1.631, 11.675], [0.985, 2.749, 5.393], [1.237, 5.369, 5.519], [8.07, 1.913, 10.181], [6.233, 7.219, 6.138], [6.572, 4.59, 6.078], [0.334, 4.105, 6.09], [7.142, 8.727, 11.114], [6.779, 6.406, 20.873], [1.447, 7.556, 22.622], [-0.316, 2.623, 24.437], [3.196, 6.443, 22.909], [4.941, 5.036, 22.423], [6.789, 1.701, 20.743], [3.184, 6.571, 20.913], [6.7, -0.184, 24.374], [4.914, 9.04, 20.336], [3.192, 2.627, 24.435], [-0.31, -0.186, 24.38], [3.19, 1.192, 22.91], [4.05, 6.442, 14.666], [-0.304, 6.44, 22.915], [8.642, 2.131, 20.165], [6.688, 2.626, 24.433], [4.923, 7.458, 19.262], [-0.22, 3.533, 20.409], [-0.107, 8.864, 20.297], [-0.295, 4.888, 17.112], [8.438, 3.776, 24.01], [8.811, 1.408, 16.029], [4.915, 5.731, 20.25], [1.434, -0.221, 22.425], [-0.077, 6.947, 16.423], [3.098, 5.017, 16.742], [0.258, 0.385, 16.447], [1.438, 3.775, 24.01], [1.24, -0.067, 20.142], [4.94, 2.307, 22.615], [1.395, 7.322, 20.123], [3.188, 5.067, 24.376], [-0.314, 1.189, 22.908], [3.202, 7.875, 24.437], [8.349, 7.778, 20.36], [-0.473, 6.446, 20.806], [4.941, 3.777, 24.004], [6.695, 7.876, 24.435], [4.946, 7.559, 22.614], [7.986, 8.746, 15.146], [-0.276, 1.082, 20.828], [8.439, 5.036, 22.43], [-0.45, 5.12, 19.165], [2.729, 1.454, 20.67], [8.449, 9.028, 24.006], [8.449, 7.557, 22.622], [8.684, 6.846, 15.502], [8.235, 3.866, 19.121], [6.398, 1.832, 17.229], [-0.3, 7.872, 24.442], [3.772, 3.977, 20.29], [1.841, 3.492, 20.6], [9.157, 3.6, 15.782], [6.691, 1.192, 22.904], [4.949, 9.025, 24.005], [8.607, 0.986, 18.511], [2.649, 8.984, 20.151], [4.943, -0.217, 22.423], [6.687, 5.068, 24.382], [6.696, 6.442, 22.91], [3.192, -0.184, 24.379], [1.437, 2.304, 22.625], [8.444, -0.218, 22.419], [1.432, 5.031, 22.427], [3.259, 7.696, 16.929], [-0.57, 9.063, 16.013], [1.489, 5.292, 19.623], [4.72, -0.104, 18.971], [-0.31, 5.064, 24.387], [1.447, 9.025, 24.011], [6.931, 9.063, 20.384], [8.438, 2.31, 22.617], [3.67, 9.882, 16.933], [-0.575, 4.601, 14.362], [5.536, 3.374, 15.616], [2.759, 10.286, 13.275], [1.846, 0.08, 15.356], [1.719, 3.019, 18.57], [2.91, 3.486, 14.678], [8.205, 6.482, 9.7], [6.444, 7.454, 14.59], [2.747, 1.925, 12.297], [1.258, 8.689, 12.56], [4.44, 8.935, 10.147], [2.891, 3.592, 12.878], [5.165, 1.521, 14.194], [8.198, 6.35, 18.706], [3.646, 2.161, 16.969], [4.632, 4.269, 12.324], [1.265, 0.09, 18.097], [2.192, 3.286, 16.832], [0.601, 2.479, 16.093], [8.218, 5.646, 13.463], [4.94, 2.171, 19.387]]}, "run_times": ["melt and quench of 2 cells with the learned potential PET-MAD, 64 runs (166 atoms): 2,450 to 6,468 s each on 4 vCPUs (AMD EPYC, Intel Xeon).", "r²SCAN relaxation, 128 runs (166 atoms): 124 to 1,191 s each on 16 vCPUs (AMD EPYC, Intel Xeon).", "HSE06 single point, 4 runs (166 atoms): 526 to 824 s each on 16 vCPUs (AMD EPYC, Intel Xeon)."]}